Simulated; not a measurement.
{"formula": "NaGaI2", "space_group": "P4/mmm", "property": "effective masses", "method": {"name": "r²SCAN+rVV10 without spin–orbit coupling or phonons, as the bare bands' conductivity masses, averaged over each edge's carriers at 300 K", "program": "The DFT code and BoltzTraP2 26.3.1", "known_error": "In our tests against HSE06 with spin–orbit coupling, r²SCAN's mean masses were 8% off for the electrons of 12 semiconductors and 13% off for the holes of nine, which were mostly too light."}, "notes": ["A carrier's mass is the harmonic mean over directions.", "The distance to the next band is the least at one k-point, among the states within 0.1 eV of the edge.", "Spin–orbit coupling on its heavy atoms can change the masses markedly.", "The remaining notes are on the crystal's structure and ground state.", "The gap of a halide in r²SCAN+rVV10 is typically 25 to 35% too narrow, by our tests."], "values": {"electron_mass_mₑ": 0.28, "electron_masses_by_direction_mₑ": {"in the ab plane": 0.21, "along c": 0.85}, "electron_density_of_states_mass_mₑ": 0.51, "effective_density_of_conduction_states_at_300_K_per_cm3": 9e+18, "conduction_bottom_at": "R", "distance_to_the_next_conduction_band_eV": 0.18, "hole_mass_mₑ": 0.23, "hole_density_of_states_mass_mₑ": 0.35, "effective_density_of_valence_states_at_300_K_per_cm3": 5.2e+18, "valence_top_at": "R", "distance_to_the_next_valence_band_eV": 2.28}, "structure": {"cell": {"a": 4.564, "c": 6.463}, "sites": [["Na", "1a", 0, 0, 0], ["Ga", "1d", 0.5, 0.5, 0.5], ["I", "1b", 0, 0, 0.5], ["I", "1c", 0.5, 0.5, 0]], "relaxed_in": "r²SCAN+rVV10", "starting_structure": "a calculated one from the Open Quantum Materials Database"}, "ground_state": {"method": "r²SCAN+rVV10", "program": "dft", "energy_above_hull_meV_per_atom": 73, "magnetic_order": "none"}, "run_times": {"this_property": ["r²SCAN+rVV10 single point with band energies, 4 runs (4 atoms, 64 k-points): from 6 s (bands at 176 k-points) to 11 s (bands at 213 k-points) on 4 vCPUs (Intel Xeon), summing to 32 s.", "r²SCAN+rVV10 single point with band energies, 2 runs (4 atoms, 64 k-points, bands at 320 k-points): 3 to 5 s each on 16 vCPUs (AMD EPYC).", "BoltzTraP2, band interpolation and Boltzmann transport (4 atoms, 3 bands, 578 irreducible k-points): 19 s on 4 vCPUs (Intel Xeon).", "Together these used 5.5 vCPU-minutes."]}}